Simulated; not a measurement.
{"material": "amorphous P₁O₂.₁₄N₀.₂₄ on 4H-SiC", "family": "amorphous insulators on GaN and silicon carbide", "design": {"channel": "4H-SiC", "host": "P", "guest": null, "share": 0.4, "nitrogen": 0.1}, "what": "one cell of amorphous P₁O₂.₁₄N₀.₂₄", "formula": "N8O73P34", "method": "Quenched from the melt with the learned potential PET-MAD, which also gave the vibrations, and relaxed with its cell in r²SCAN (our DFT code). The gap with vibrations is from one snapshot, so its difference from the gap at rest is noisy. A gap is at Γ. It passes over one filled level for every 20 anions, and up to as many empty ones that are spread over fewer than ten atoms. The optical permittivity is from r²SCAN in VASP.", "check_against_measurements": {"summary": "Barriers for holes were compared with 18 photoemission values from three groups, mostly of simple oxides on GaN. A change of insulator within one group's values was 0.63 eV off, against 1.03 eV for predicting no change, but among the metal oxides alone it was hardly better than predicting no change. Barriers for electrons failed the same check (1.6 eV off, no better than no change), and oxynitrides, the interface's own dipole and the other properties are unchecked.", "properties": {"barrier for holes": {"bar": "missed, with an error in a change of 0.63 eV, where 0.5 was allowed and predicting no change gives 1.03", "least_change_taken_as_resolved": "0.65 eV"}}, "failed": {"barrier for electrons": "an error in a change of 1.63 eV, against a bar of 0.50 and 1.60 for predicting no change"}}, "known_limit": "Against 12 measured cases on GaN and SiC, ten of this method's conduction edges were within about 0.8 eV, as often high as low. MgO's was about 3 eV too low, and that of an oxide of Al and Ti 1.5 eV too high. So a change in the barrier for electrons between insulators was no better than predicting none.", "caveats": ["By our own rule, a cell is partly crystallised if its cations' strongest Bragg peak is over half a perfect crystal's. Glassy ones have 0.15 to 0.4 of it, and some lie between.", "The hybrid's gaps of these glasses can miss those of real films by about 2 eV either way. Silica's is 9.9 eV against a measured 8.9 (Afanas'ev and Stesmans, 2000), and MgO's barriers on GaN are 2.3 eV for holes and 0.1 for electrons, against a measured 1.2 and 2.8 (Supardan and colleagues, 2019)."], "quench_ps": 14.4, "partly_crystallised": false, "density_g_cm3": 1.877, "optical_permittivity_zz": 2.027, "gap_ev": {"r2scan": 4.707, "hse06": 5.749, "dielectric_dependent_pbe0": 9.076, "dielectric_dependent_pbe0_with_vibrations": 7.924}, "cations": {"P": {"anions_around": 4.0, "median_bond_angstrom": 1.587}}, "largest_force_left_ev_angstrom": 0.062, "structure_from_learned_potential": {"lattice_angstrom": [[12.973, 0.0, 0.0], [0.0, 12.973, 0.0], [0.0, 0.0, 12.973]], "sites_fractional": [["N", 0.6082, 0.2647, 0.5473], ["O", 0.5656, 0.9466, 0.2268], ["O", 0.1162, 0.1738, 0.1914], ["O", 0.4877, 0.4228, 0.504], ["O", 0.5567, 0.3047, 0.357], ["N", 0.2554, 0.1159, 0.4826], ["O", 0.4733, 0.7864, 0.5342], ["P", 0.0052, 0.417, 0.3962], ["O", 0.2245, 0.7913, 0.7631], ["O", 0.2115, 0.9772, 0.154], ["N", 0.3534, 0.9357, 0.5103], ["O", 0.7752, 0.689, 0.1882], ["O", 0.068, 0.4806, 0.0896], ["O", 0.3794, 0.8965, 0.2185], ["O", 0.1773, 0.8048, 0.0637], ["P", 0.7883, 0.4388, 0.3738], ["O", 0.1376, 0.6151, 0.7872], ["O", 0.0322, 0.907, 0.1643], ["O", 0.6091, 0.6495, 0.5015], ["O", 0.9277, 0.1832, 0.247], ["P", 0.0126, 0.1932, 0.1528], ["P", 0.8679, 0.8721, 0.4194], ["P", 0.3805, 0.3917, 0.5358], ["O", 0.3684, 0.8521, 0.8862], ["P", 0.6016, 0.3462, 0.4514], ["O", 0.2593, 0.9877, 0.3386], ["P", 0.3606, 0.1531, 0.7725], ["P", 0.0428, 0.9924, 0.462], ["P", 0.1322, 0.9017, 0.0916], ["O", 0.0978, 0.978, 0.0027], ["O", 0.0165, 0.0947, 0.8677], ["O", 0.9672, 0.8981, 0.4887], ["O", 0.7628, 0.1981, 0.661], ["O", 0.5978, 0.1004, 0.6621], ["O", 0.1529, 0.9468, 0.4911], ["P", 0.5314, 0.6859, 0.5717], ["O", 0.3191, 0.0539, 0.8031], ["O", 0.8273, 0.0791, 0.7979], ["O", 0.4129, 0.1814, 0.037], ["P", 0.2631, 0.997, 0.4666], ["O", 0.4821, 0.1684, 0.7994], ["P", 0.3426, 0.8035, 0.7898], ["N", 0.3093, 0.2588, 0.7997], ["O", 0.1755, 0.5619, 0.6002], ["P", 0.4868, 0.897, 0.1481], ["N", 0.964, 0.1178, 0.068], ["N", 0.8152, 0.3425, 0.2996], ["O", 0.9341, 0.4388, 0.9875], ["P", 0.9605, 0.5415, 0.0584], ["P", 0.3603, 0.8274, 0.5677], ["P", 0.0341, 0.3783, 0.0291], ["P", 0.7522, 0.0823, 0.4023], ["O", 0.9178, 0.8508, 0.3088], ["O", 0.3621, 0.2777, 0.4939], ["O", 0.9141, 0.9711, 0.933], ["P", 0.4734, 0.623, 0.733], ["O", 0.5799, 0.9949, 0.8269], ["P", 0.6354, 0.0518, 0.2096], ["P", 0.3015, 0.9859, 0.2302], ["O", 0.1175, 0.8055, 0.3101], ["O", 0.2197, 0.26, 0.6194], ["O", 0.1035, 0.3218, 0.9626], ["O", 0.9599, 0.9547, 0.7298], ["N", 0.6674, 0.0849, 0.3222], ["O", 0.3636, 0.3871, 0.6535], ["P", 0.7804, 0.1916, 0.7839], ["P", 0.9987, 0.0478, 0.9818], ["O", 0.4422, 0.6065, 0.6123], ["O", 0.9853, 0.3069, 0.1188], ["O", 0.09, 0.4325, 0.4856], ["O", 0.0433, 0.9876, 0.3383], ["O", 0.0155, 0.0912, 0.5052], ["O", 0.0536, 0.7915, 0.8561], ["O", 0.5042, 0.5344, 0.7924], ["P", 0.846, 0.6161, 0.237], ["O", 0.8981, 0.4598, 0.4382], ["P", 0.5782, 0.0979, 0.7855], ["O", 0.0722, 0.7189, 0.6653], ["O", 0.2795, 0.7507, 0.5562], ["O", 0.1859, 0.412, 0.7421], ["O", 0.9717, 0.6413, 0.0104], ["O", 0.7952, 0.7995, 0.4601], ["O", 0.8838, 0.5283, 0.15], ["O", 0.4604, 0.9922, 0.0733], ["O", 0.5587, 0.706, 0.6935], ["P", 0.1808, 0.5196, 0.4864], ["O", 0.1788, 0.5924, 0.403], ["O", 0.2897, 0.4551, 0.4876], ["P", 0.1163, 0.7391, 0.7809], ["O", 0.3572, 0.0884, 0.2051], ["P", 0.0349, 0.875, 0.2829], ["O", 0.7092, 0.042, 0.1263], ["O", 0.9805, 0.292, 0.4039], ["O", 0.9911, 0.5325, 0.6656], ["O", 0.3815, 0.6859, 0.7813], ["O", 0.5069, 0.7981, 0.1037], ["P", 0.9308, 0.0173, 0.817], ["P", 0.8872, 0.2556, 0.3333], ["P", 0.4446, 0.1081, 0.1135], ["P", 0.0831, 0.5938, 0.6765], ["O", 0.3837, 0.8569, 0.6877], ["P", 0.3004, 0.1935, 0.5595], ["O", 0.7719, 0.5353, 0.3073], ["N", 0.6984, 0.4197, 0.4528], ["O", 0.3766, 0.1513, 0.6414], ["O", 0.8383, 0.2751, 0.8279], ["O", 0.0404, 0.4436, 0.2942], ["O", 0.9358, 0.6436, 0.3007], ["O", 0.8312, 0.1738, 0.4073], ["P", 0.2615, 0.3334, 0.72], ["O", 0.6663, 0.1758, 0.825], ["O", 0.824, 0.9865, 0.4001], ["P", 0.6643, 0.1734, 0.5917], ["O", 0.7084, 0.0864, 0.5156], ["O", 0.5418, 0.1316, 0.1807]]}, "structure_after_r2scan": {"lattice_angstrom": [[12.318, 0.007, 0.041], [0.007, 13.287, -0.733], [0.041, -0.733, 12.649]], "sites_fractional": [["N", 0.6094, 0.2582, 0.5547], ["O", 0.5778, 0.9554, 0.1897], ["O", 0.1299, 0.1937, 0.1713], ["O", 0.4976, 0.4144, 0.5273], ["O", 0.5594, 0.297, 0.3644], ["N", 0.2648, 0.1035, 0.4776], ["O", 0.4821, 0.7863, 0.5534], ["P", 0.0121, 0.4128, 0.3955], ["O", 0.2045, 0.7998, 0.7718], ["O", 0.2062, 0.971, 0.1506], ["N", 0.3625, 0.9313, 0.5191], ["O", 0.7435, 0.6743, 0.2239], ["O", 0.0645, 0.4795, 0.0913], ["O", 0.3905, 0.8921, 0.1674], ["O", 0.188, 0.8011, 0.0324], ["P", 0.7855, 0.4344, 0.3884], ["O", 0.1301, 0.6247, 0.8033], ["O", 0.0238, 0.896, 0.1343], ["O", 0.6254, 0.6483, 0.5261], ["O", 0.9321, 0.1841, 0.2298], ["P", 0.019, 0.2018, 0.1346], ["P", 0.8543, 0.8719, 0.3928], ["P", 0.3822, 0.3851, 0.548], ["O", 0.3376, 0.8944, 0.9029], ["P", 0.6036, 0.3392, 0.4665], ["O", 0.2871, 0.9579, 0.3308], ["P", 0.3573, 0.1658, 0.7795], ["P", 0.0424, 0.9794, 0.4477], ["P", 0.134, 0.8947, 0.0666], ["O", 0.1054, 0.9692, 0.9825], ["O", 0.0391, 0.071, 0.8395], ["O", 0.962, 0.8881, 0.4642], ["O", 0.7622, 0.2145, 0.6839], ["O", 0.6007, 0.1023, 0.6628], ["O", 0.1572, 0.9363, 0.4765], ["P", 0.5406, 0.6926, 0.5947], ["O", 0.3022, 0.0743, 0.8016], ["O", 0.846, 0.0698, 0.7541], ["O", 0.3947, 0.1965, 0.0627], ["P", 0.2741, 0.9851, 0.4625], ["O", 0.4844, 0.171, 0.8149], ["P", 0.3253, 0.8283, 0.8055], ["N", 0.3113, 0.275, 0.8108], ["O", 0.1831, 0.5602, 0.615], ["P", 0.5006, 0.912, 0.0967], ["N", 0.9735, 0.1211, 0.0431], ["N", 0.8114, 0.3383, 0.3019], ["O", 0.9131, 0.4419, 0.9977], ["P", 0.9503, 0.5415, 0.0797], ["P", 0.3607, 0.8303, 0.5767], ["P", 0.0202, 0.3796, 0.0224], ["P", 0.7559, 0.0834, 0.4003], ["O", 0.9044, 0.8427, 0.2763], ["O", 0.3628, 0.2715, 0.4992], ["O", 0.9114, 0.9731, 0.9036], ["P", 0.4742, 0.65, 0.7598], ["O", 0.5637, 0.9884, 0.8076], ["P", 0.643, 0.0631, 0.2092], ["P", 0.3108, 0.9744, 0.2163], ["O", 0.1112, 0.7883, 0.2669], ["O", 0.2138, 0.254, 0.6261], ["O", 0.0863, 0.3237, 0.9413], ["O", 0.9702, 0.9241, 0.6984], ["N", 0.6519, 0.0811, 0.335], ["O", 0.3557, 0.3914, 0.6666], ["P", 0.7937, 0.1776, 0.7954], ["P", 0.0089, 0.0418, 0.9566], ["O", 0.4441, 0.6205, 0.6345], ["O", 0.9771, 0.3087, 0.1089], ["O", 0.1, 0.43, 0.4877], ["O", 0.0474, 0.9712, 0.3203], ["O", 0.014, 0.0779, 0.5006], ["O", 0.0243, 0.7946, 0.8706], ["O", 0.5016, 0.5694, 0.8216], ["P", 0.8246, 0.6149, 0.2728], ["O", 0.9037, 0.461, 0.4457], ["P", 0.5771, 0.0915, 0.786], ["O", 0.0516, 0.7045, 0.6762], ["O", 0.2754, 0.7555, 0.5562], ["O", 0.1693, 0.4129, 0.7556], ["O", 0.9595, 0.6396, 0.0415], ["O", 0.7634, 0.8218, 0.4345], ["O", 0.8801, 0.53, 0.1793], ["O", 0.4641, 0.013, 0.0482], ["O", 0.5654, 0.7258, 0.7207], ["P", 0.1911, 0.5167, 0.494], ["O", 0.1918, 0.5848, 0.4141], ["O", 0.3025, 0.4505, 0.4914], ["P", 0.0965, 0.7418, 0.7931], ["O", 0.362, 0.0798, 0.2124], ["P", 0.0282, 0.8614, 0.2511], ["O", 0.7378, 0.0666, 0.1409], ["O", 0.9874, 0.2922, 0.3989], ["O", 0.9881, 0.5166, 0.6738], ["O", 0.3776, 0.7188, 0.8085], ["O", 0.533, 0.826, 0.0254], ["P", 0.9425, 0.9999, 0.7848], ["P", 0.8879, 0.2534, 0.3261], ["P", 0.4412, 0.1189, 0.1182], ["P", 0.0775, 0.5861, 0.6889], ["O", 0.3718, 0.8693, 0.7026], ["P", 0.3029, 0.1884, 0.5618], ["O", 0.7562, 0.5263, 0.3321], ["N", 0.7038, 0.4127, 0.4782], ["O", 0.3838, 0.1571, 0.6454], ["O", 0.8589, 0.2451, 0.8649], ["O", 0.0497, 0.4353, 0.2929], ["O", 0.912, 0.6536, 0.3448], ["O", 0.8369, 0.1734, 0.3967], ["P", 0.2522, 0.337, 0.7318], ["O", 0.679, 0.1496, 0.8419], ["O", 0.8307, 0.99, 0.378], ["P", 0.6699, 0.1765, 0.6013], ["O", 0.7318, 0.0916, 0.5232], ["O", 0.5484, 0.141, 0.1808]]}, "run_times": ["r²SCAN and HSE06 on the channel's crystal in our DFT code (8 atoms): 8 s on 16 vCPUs (Intel Xeon).", "melt, quench and vibrations of the glass with PET-MAD, 6 runs (115 atoms): 1,892 to 2,780 s each on 4 vCPUs (AMD EPYC).", "r²SCAN relaxation of the glass in our DFT code, 4 runs (115 atoms): 360 to 850 s each on 16 vCPUs (AMD EPYC, Intel Xeon).", "levels of the glass in our DFT code, once with HSE06 and twice with dielectric-dependent PBE0, 4 runs (115 atoms): 270 to 405 s each on 16 vCPUs (AMD EPYC).", "r²SCAN relaxation of the glass in our DFT code, with no result, 2 runs: 661 to 1,967 s each on 16 vCPUs (AMD EPYC).", "melt and quench of the insulator on the channel with PET-MAD, 10 runs (284 atoms): 868 to 2,137 s each on 16 vCPUs (AMD EPYC, Intel Xeon).", "r²SCAN relaxation of the stack in our DFT code, 10 runs (380 atoms): 439 to 1,037 s each on 16 vCPUs (Intel Xeon)."]}